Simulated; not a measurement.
{"formula": "ThH2Br2", "space_group": "R-3m", "property": "effective masses", "method": {"name": "r²SCAN+rVV10 without spin–orbit coupling or phonons, as the bare bands' conductivity masses, averaged over each edge's carriers at 300 K", "program": "The DFT code and BoltzTraP2 26.3.1", "known_error": "We have no test on the bands of thorium, whose masses depend strongly on the functional."}, "notes": ["A carrier's mass is the harmonic mean over directions.", "The distance to the next band is the least at one k-point, among the states within 0.1 eV of the edge.", "Values are capped at 50 mₑ. A heavier mass is only rough, and the interpolation's noise can make it far too light.", "In reality an actinide's 5f bands are much changed by spin–orbit coupling and by correlation, which are left out, so the figures for any edge that is made of them are only a rough guide.", "Coordinates of k are in the reciprocal axes of the conventional cell.", "The remaining notes are on the crystal's structure and ground state.", "The gap in r²SCAN+rVV10 is typically 20 to 30% too narrow, by our tests.", "With spin–orbit coupling a gap in r²SCAN+rVV10 is usually too narrow, so it needn't be nearer the real one than the gap without."], "values": {"electron_mass_mₑ": 2.2, "electron_masses_by_direction_mₑ": {"in the ab plane": 1.5, "along c": "over 50"}, "electron_density_of_states_mass_mₑ": 4.8, "effective_density_of_conduction_states_at_300_K_per_cm3": 2.7e+20, "conduction_bottom_at": "zone-boundary point k = (0, 0, 1.5)", "distance_to_the_next_conduction_band_eV": 0.0, "hole_mass_mₑ": 1.9, "hole_masses_by_direction_mₑ": {"in the ab plane": 2.2, "along c": 1.4}, "hole_density_of_states_mass_mₑ": 4.8, "effective_density_of_valence_states_at_300_K_per_cm3": 2.7e+20, "valence_top_at": "zone-boundary point k = (0, 0.5, 1)", "distance_to_the_next_valence_band_eV": 0.47}, "structure": {"cell": {"a": 3.852, "c": 24.467}, "sites": [["Th", "3a", 0, 0, 0], ["H", "6c", 0, 0, 0.3149], ["Br", "6c", 0, 0, 0.4234]], "relaxed_in": "r²SCAN+rVV10", "starting_structure": "a calculated one from the Alexandria database"}, "ground_state": {"method": "r²SCAN+rVV10", "program": "dft", "energy_above_hull_meV_per_atom": 0, "magnetic_order": "none"}, "notes_on_the_results": {"notes": ["Electrons, whose edge lies at the zone-boundary point k = (0, 0, 1.5): 1.47 mₑ in the ab plane and 51 along c, with a harmonic mean of 2.17. Their density-of-states mass, with all bands and valleys, is 4.84 mₑ. Two bands meet at the edge, to within 5 meV."]}, "run_times": {"this_property": ["r²SCAN+rVV10 single point with band energies, 3 runs (5 atoms, 100 k-points): from 6 s (bands at 66 k-points) to 12 s (bands at 281 k-points) on 4 vCPUs, summing to 29 s.", "r²SCAN+rVV10 single point with band energies, 2 runs (5 atoms, 100 k-points, bands at 320 k-points): 5 to 6 s each on 16 vCPUs (AMD EPYC).", "BoltzTraP2, band interpolation and Boltzmann transport (5 atoms, 3 bands, 562 irreducible k-points): 10 s on 4 vCPUs (AMD EPYC).", "Together these used 5.5 vCPU-minutes."]}}